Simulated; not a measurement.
{"formula": "Co2PdPt3", "space_group": "P4/mmm", "property": "electric field gradients and quadrupole couplings", "method": {"name": "r²SCAN", "program": "dft", "known_error": "These runs use the DFT code's usual PAW data, as the ground state did."}, "notes": ["The gradients are for atoms at rest. Vzz is the tensor's principal value of largest size. A coupling is the size of eQVzz/h, for the isotope's tabulated quadrupole moment Q (Stone, IAEA, INDC(NDS)-0833, 2021). A site's number counts its element's sites in the structure's order.", "Spin–orbit coupling is left out, which can move the gradients at and beside Pt. In our tests it moved some heavy elements' by next to nothing, and Bi's in Bi₂Se₃ by over half.", "The gradients are those of the magnetic state, whose order, uneven filling of the orbitals or slight distortion can give a site a gradient or an asymmetry that the structure's symmetry forbids. Where it makes a site's atoms differ, the largest is given. An NQR line leaves out the hyperfine field of that order, which would split it.", "The remaining notes are on the crystal's structure and ground state.", "r²SCAN puts the magnetic metals Cr, Fe and Co too low in energy beside many of their compounds, so one that has been made can seem unstable, most of all where that element is among its competing phases.", "r²SCAN can give a metal moments that are too large, or that the real one lacks, and can choose the wrong order."], "caution": "Some of these results are doubtful; see the notes after them.", "structure": {"cell": {"a": 2.705, "c": 11.412}, "sites": [["Co", "2g", 0, 0, 0.3378], ["Pd", "1a", 0, 0, 0], ["Pt", "1d", 0.5, 0.5, 0.5], ["Pt", "2h", 0.5, 0.5, 0.1821]], "relaxed_in": "r²SCAN", "starting_structure": "a calculated one from the Alexandria database"}, "values": {"sites": {"Co": {"Vzz_1e21_V_per_m2": -5.59, "asymmetry": 0.0, "isotope": "59Co", "quadrupole_coupling_size_MHz": 56.7, "highest_NQR_line_MHz": 12.2}, "Pd": {"Vzz_1e21_V_per_m2": null}, "Pt1": {"Vzz_1e21_V_per_m2": 8.41, "asymmetry": 0.0, "Vzz_axis": "along c"}, "Pt2": {"Vzz_1e21_V_per_m2": 4.17, "asymmetry": 0.0, "Vzz_axis": "along c"}}}, "ground_state": {"method": "r²SCAN", "program": "dft", "energy_above_hull_meV_per_atom": 1, "magnetic_order": "ferromagnetic"}, "notes_on_the_results": {"notes": ["In 10²¹ V/m², Vzz comes out as +0.14 (asymmetry 0.00) at Pd. That isn't given as a value, since it changes much with the k-points.", "By Löwdin's projections in the DFT code, Pt1's d orbitals hold 9.03 electrons, and dxy + dx²−y² − (dxz + dyz)/2 − dz² is −0.07, with z along the axis of Vzz; Pt2's d orbitals hold 9.00 electrons, and dxy + dx²−y² − (dxz + dyz)/2 − dz² is −0.06, with z along the axis of Vzz. These counts move charge from anions to cations, so they compare only between sites with like neighbours, and to about 0.03 electron. A positive imbalance makes Vzz more positive, but uneven p orbitals, which aren't counted, often outweigh it.", "The gradient at Pt1 and Pt2 is what is left of large parts that cancel.", "At Co, a coarser mesh of k-points may change the gradient by up to a quarter, or by 0.04 × 10²¹ V/m² where it is small.", "We haven't compared a gradient at Pt1 and Pt2 with measurement, so the known error doesn't cover it."]}, "run_times": {"this_property": ["r²SCAN single point with electric field gradients (6 atoms, 4,410 k-points, spin-polarised): 5.2 min on 4 vCPUs (Intel Xeon).", "r²SCAN single point with electric field gradients on a coarser k-mesh as a check (6 atoms, 2,312 k-points, spin-polarised): 95 s on 4 vCPUs (Intel Xeon).", "r²SCAN single point (6 atoms, 1,296 k-points, spin-polarised): 85 s on 4 vCPUs (AMD EPYC).", "Together these used 33 vCPU-minutes."]}}